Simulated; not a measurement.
{"formula": "PbVO3Cl", "space_group": "Pnma", "property": "relaxed structure and ground state", "method": {"name": "r²SCAN+rVV10", "program": "dft", "spin_orbit_shift_from": {"band gap": "r²SCAN+rVV10+SOC", "formation energy": "r²SCAN+rVV10+SOC"}, "in_general": "The crystal is relaxed with density functional theory in a plane-wave PAW code, using r²SCAN+rVV10, with spin. That is r²SCAN, a meta-GGA functional, with the nonlocal rVV10 term for dispersion forces. DFT starts from a learned potential's guess (PET-MAD or PET-OMat) where that lies near the starting structure, and from the starting structure too where the guess goes far. A few collinear magnetic orders are tried wherever a moment survives, and the relaxation keeps the starting symmetry unless such an order lowers it. All this is at 0 K, for perfectly ordered crystals, without zero-point energy, spin–orbit coupling or a Hubbard U."}, "values": {"volume_Å3_per_atom": 15.55, "density_g_per_cm3": 6.08, "formation_energy_eV_per_atom": -2.136, "cohesive_energy_eV_per_atom": 5.12, "band_gap_eV": 2.29, "least_direct_gap_eV": 2.39, "formation_energy_with_spin_orbit_eV_per_atom": -2.08, "band_gap_with_spin_orbit_eV": 2.26, "magnetic_order": "none"}, "structure": {"cell": {"a": 10.026, "b": 5.247, "c": 7.093}, "sites": [["Pb", "4c", 0.1743, 0.25, 0.1051], ["V", "4c", 0.0287, 0.25, 0.5684], ["O", "4c", 0.1404, 0.25, 0.7313], ["O", "8d", 0.0894, 0.0061, 0.3875], ["Cl", "4c", 0.3951, 0.25, 0.4461]], "relaxed_in": "r²SCAN+rVV10", "starting_structure": "a measured one from the Crystallography Open Database", "before_relaxation": {"space_group": "Pnma", "cell": {"a": 10.022, "b": 5.287, "c": 7.171}, "sites": [["Pb", "4c", 0.1701, 0.25, 0.1154], ["V", "4c", 0.0274, 0.25, 0.5681], ["O", "4c", 0.1401, 0.25, 0.7284], ["O", "8d", 0.0892, 0.0084, 0.3867], ["Cl", "4c", 0.3951, 0.25, 0.447]]}}, "measured": ["Measured at 153 K: a = 10.022 Å, b = 5.287 Å and c = 7.171 Å (Sahin and Emirdag-Eanes, Zeitschrift für Kristallographie - New Crystal Structures 222, 159, 2007; COD 8102966). The relaxed volume is 1.8% smaller. In the measured cell, the relaxed fractional coordinates put every atom within 0.09 Å of its measured place."], "notes_on_the_results": {"notes": ["Relaxed PbVO₃Cl: space group Pnma, 24 atoms in the primitive cell, 15.55 Å³ per atom, 6.08 g/cm³", "Neighbours: Pb has 3 O (2 at 2.53 and 1 at 2.67 Å) and 4 Cl (1 at 2.82, 2 at 2.94 and 1 at 3.28 Å) [4 more O at 3.13 to 3.34 Å]. V has 5 O (1 at 1.61, 2 at 1.82 and 2 at 1.91 Å) [VO₅ square pyramid]. O1 has 1 V at 1.61 Å and 1 Pb at 2.67 Å (V–O–Pb 143°). O2 has 2 V at 1.82 and 1.91 Å (100° apart) and 1 Pb at 2.53 Å. Cl has 4 Pb (1 at 2.82, 2 at 2.94 and 1 at 3.28 Å). The shortest V–V distance is 2.86 Å and Pb–V 3.60 Å.", "The strongest bonds, judged by their lengths, form layers, and the shortest contact between those is Pb–O at 3.13 Å.", "DFT ends in this structure both from the starting structure and from a learned potential's guess.", "Formation energy: −2.136 eV per atom, from fcc Pb (space group Fm-3m), bcc V (space group Im-3m), O₂ molecules and Cl₂ molecules.", "Magnetism: no moments survive from a start with parallel spins.", "Band gap (r²SCAN+rVV10): 2.29 eV, indirect, from a point near k = (0.13, 0, 0) to the zone-boundary point k = (0.5, 0, 0.5). The least direct gap is 2.39 eV, at Γ. Here k is in the reciprocal axes of the conventional cell.", "Band gap in r²SCAN+rVV10, with spin–orbit coupling: 2.26 eV, against 2.29 eV without it. With it the least direct gap is 2.37 eV.", "In r²SCAN+rVV10 the coupling raises the formation energy by 0.056 eV per atom, to −2.080."]}, "run_times": {"this_calculation": ["The learned potential PET-OMat, first guess at the structure, which DFT may not use (24 atoms): 11 s on 4 vCPUs (AMD EPYC).", "r²SCAN+rVV10 single point, 2 runs (24 atoms, 36 k-points, spin-polarised): 11 to 15 s each on 16 vCPUs (AMD EPYC).", "r²SCAN+rVV10 single point (24 atoms, 16 k-points): 15 s on 4 vCPUs (AMD EPYC).", "r²SCAN+rVV10 relaxation, 4 runs (24 atoms): from 9 s (16 k-points, 3 steps) to 18 s (36 k-points, 9 steps) on 16 vCPUs (AMD EPYC), summing to 52 s.", "r²SCAN+rVV10 single point with band energies, 3 runs (24 atoms, 36 k-points): from 9 s (bands at 46 k-points) to 14 s (bands at 64 k-points) on 16 vCPUs (AMD EPYC), summing to 32 s.", "r²SCAN+rVV10+SOC single point with band energies (24 atoms, 16 k-points, bands at 14 k-points): 18 s on 16 vCPUs (AMD EPYC).", "Together these used 36 vCPU-minutes."]}}